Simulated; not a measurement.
{"conductor": "Mo2N (fcc metal with ordered N in half of its octahedral holes)", "space_group": "I4_1/amd (141)", "shape": "a free-standing wire along [100]", "atoms_in_the_bare_cut's_repeat": "Mo6N3", "nominal_diameter_nm_at_r²SCAN's_lattice": 0.57, "series": ["The wires of Mo2N (fcc metal with ordered N in half of its octahedral holes) along [100]"], "about": "The ballistic conductance counts the channels that are open along the current, with the atoms at rest. It's the most that this perfect periodic structure could pass, with ideal contacts, and isn't a resistivity: a real line conducts far less once it's longer than a mean free path, and roughness can scatter its surface's states most.", "method": "Plane-wave PAW DFT in VASP, in r²SCAN, PBEsol and RPBE, at 450 eV, with the datasets N and Mo_pv, about 11 Å of vacuum and no dipole correction. The structure is r²SCAN's, and in PBEsol and RPBE it's scaled evenly to that method's own bulk volume, without being relaxed again. The self-consistent run, which gives the work function, has a Gaussian smearing of 0.06 eV, and k-points that span 60 Å or more. In its fixed potential we took the bands and their slopes at 70 k-points in r²SCAN, on a mesh that is 6 times as fine near the Fermi level. Our own script then continued each level linearly across its cell of that mesh, found the chemical potential at 300 K, and averaged the number of open channels over the electrons' energies. The bulk's values are calculated likewise, along the same direction. The nominal diameter and cross-section are those of a cylinder that holds the conductor's atoms at the bulk's mean volume for an atom. The excess energy is at 0 K, over as much of the bulk crystal as its atoms make. 1 fΩ m² is 10⁻¹⁵ Ω m², and one quantum is 77.5 µS.", "structure_found_by": "Of the round cuts of about this diameter through the crystal, we took the one that breaks the fewest bonds for its girth and keeps near the formula, by a count of bonds and not by DFT. It keeps r²SCAN's bulk lattice along its axis, in the shortest repeat. PBEsol relaxed all its atoms, both as cut and from a shaken start with no symmetry. The shaken one ended no lower, to within 5 meV, so r²SCAN then relaxed the other. Longer repeats and other packings weren't searched, so it needn't be the lowest form, and a real wire might reconstruct or break up. r²SCAN's relaxation has 0.1 eV of smearing, and k-points that span 80 Å or more. With those it also tried a start with parallel moments and one with mixed signs. The cell is 0.102 eV lower with moments, so it was relaxed again with them, and the other methods start from those. Each method's final run also started from larger moments, whose state is taken, with no further relaxation, if it's over 3 meV lower. r²SCAN was also searched again with its final run's settings, from parallel and mixed moments, and the lowest settled state is taken if it's over 3 meV lower, in that method alone and with no further relaxation. Another magnetic order may be lower still.", "tests": "Our sums gave free electrons' exact conductance within 1% in one, two and three dimensions, but they can miscount at a node or a small gap, usually upwards, unless the mesh there is very fine. Several metals' bulk conductances are within about 1% of those that a second code, our DFT code, gave by another method, and CoSi's and CuAl2's within 3%. A finer mesh moved most tested bulks' by at most about 1%. In six wires, of Cu, Ru, Mo, NiAl, CoSi and NbAs, a cutoff of 600 eV, 5 Å more vacuum or denser k-points in the self-consistent run moved r²SCAN's conductance by at most 1.3%, its excess energy by 0.2% and its work function by 0.09 eV (2%). Two other settings matter more. ", "lab_check": "The conductance hasn't been checked against measurements. The work functions missed our check, on 24 clean faces of ten elements, in films of 1.5 nm or more, against Derry, Kern and Worth's recommended values (as arXiv:1902.07811 quotes them). On average r²SCAN's were 0.28 eV (5.9%) off, PBEsol's 0.20 eV (4.2%) and RPBE's 0.41 eV (8.7%), mostly too low, where our mark was 5%. Their changes between faces were 38 to 43% off, against a mark of 35%, though about 89% had the right sign.", "doubts": ["Some of these results are doubtful; see the notes after them."], "results": {"r²SCAN": {"ballistic_conductance_along": {"[100]": {"in_quanta_of_2e2_over_h": 0.0354, "per_area_of_the_cross_section_per_fOhm_m2": 0.0108, "the_bulk's_per_fOhm_m2": 0.922, "over_the_bulk's": 0.0118, "quanta_with_the_chemical_potential_shifted_by_eV": {"-0.2": 0.847, "-0.1": 0.276, "+0.1": 0.425, "+0.2": 1.34}, "conductivity_over_the_bulk's_if_all_states_had_one_lifetime": 0.0044}}, "gap_eV": 0.18, "density_of_states_at_the_chemical_potential_per_eV_and_atom_of_the_conductor": 0.0236, "the_bulk's_density_of_states": 0.662, "work_function_eV": 3.87, "excess_energy_eV_per_atom": 1.215, "excess_energy_per_nominal_surface_J_m2": 2.31, "moments_in_the_atoms'_spheres_muB": {"least": -0.11, "most": 0.3, "sum": 0.54}}, "PBEsol": {"lengths_scaled_by": 0.9936, "ballistic_conductance_along": {"[100]": {"in_quanta_of_2e2_over_h": 0.0871, "per_area_of_the_cross_section_per_fOhm_m2": 0.027, "the_bulk's_per_fOhm_m2": 0.954, "over_the_bulk's": 0.0283, "quanta_with_the_chemical_potential_shifted_by_eV": {"-0.2": 1.47, "-0.1": 1.04, "+0.1": 0.729, "+0.2": 1.44}, "conductivity_over_the_bulk's_if_all_states_had_one_lifetime": 0.0075}}, "gap_eV": 0.16, "density_of_states_at_the_chemical_potential_per_eV_and_atom_of_the_conductor": 0.089, "the_bulk's_density_of_states": 0.718, "work_function_eV": 3.99, "excess_energy_eV_per_atom": 1.314, "excess_energy_per_nominal_surface_J_m2": 2.53, "moments_in_the_atoms'_spheres_muB": {"least": -0.04, "most": 0.2, "sum": 0.58}}, "RPBE": {"lengths_scaled_by": 1.0072, "ballistic_conductance_along": {"[100]": {"in_quanta_of_2e2_over_h": 0.0697, "per_area_of_the_cross_section_per_fOhm_m2": 0.021, "the_bulk's_per_fOhm_m2": 0.923, "over_the_bulk's": 0.0228, "quanta_with_the_chemical_potential_shifted_by_eV": {"-0.2": 1.73, "-0.1": 0.643, "+0.1": 0.742, "+0.2": 1.73}, "conductivity_over_the_bulk's_if_all_states_had_one_lifetime": 0.0068}}, "gap_eV": 0.16, "density_of_states_at_the_chemical_potential_per_eV_and_atom_of_the_conductor": 0.0679, "the_bulk's_density_of_states": 0.756, "work_function_eV": 3.77, "excess_energy_eV_per_atom": 0.999, "excess_energy_per_nominal_surface_J_m2": 1.87, "moments_in_the_atoms'_spheres_muB": {"least": -0.06, "most": 0.23, "sum": 0.59}}, "PBEsol+SOC": {"no_result": "It's magnetic in PBEsol, and we added spin–orbit coupling only where there are no moments."}}, "agreement_on_the_conductance_per_area": {"[100]": {"range_across_methods_as_percent_of_their_mean": 82, "it_is": "below the bulk's in every method"}}, "inside_the_wire": {"about": "In r²SCAN.", "a_bond_joins_atoms_of_the_ideal_cut_within_A": 2.51, "percent_of_the_bulk's_bonds_lost": 28, "mean_change_in_a_bond's_length_percent": 2.9, "widest_distance_across_between_nuclei_A": 4.4, "percent_of_atoms_that_lost_a_bond": 78}, "structure_in_r²SCAN": {"repeat_A": [[4.2553, 0.0, 0.0]], "currents'_directions": {"[100]": [1.0, 0.0, 0.0]}, "atoms_A": [["Mo", 0.0, 2.699, 6.915], ["Mo", 2.128, 4.661, 6.623], ["N", 0.0, 5.654, 6.724], ["Mo", 2.128, 2.808, 5.104], ["N", 0.0, 2.609, 4.859], ["Mo", 0.0, 4.602, 5.047], ["Mo", 2.128, 2.726, 8.364], ["N", 2.128, 4.657, 8.756], ["Mo", 0.0, 4.684, 8.402]], "their_moments_muB": [0.0, -0.11, -0.01, 0.17, -0.01, 0.31, 0.21, 0.0, -0.01]}, "notes_on_the_results": {"doubts": ["An atom moved by 0.8 Å from the ideal cut, so this has partly rebuilt itself, and may no longer have the named faces or the crystal's packing.", "It has moments in r²SCAN, unlike the bulk in these runs. r²SCAN tends to overestimate a metal's moments, so they may be too large or spurious.", "In r²SCAN, PBEsol and RPBE it has a gap, so only thermal carriers conduct, and their number is very unsure, as these functionals usually underestimate gaps. The work function is then counted from within that gap."]}, "run_times": ["r²SCAN relaxation of a bulk crystal, in VASP, 2 runs (6 atoms): 100 to 253 s each on 16 vCPUs (AMD EPYC).", "r²SCAN bands of a bulk crystal, in VASP (6 atoms): 854 s on 32 vCPUs (AMD EPYC).", "PBEsol relaxation of a bulk crystal, in VASP, 2 runs (6 atoms): 68 to 248 s each on 16 vCPUs (AMD EPYC).", "PBEsol bands of a bulk crystal, in VASP (6 atoms): 453 s on 32 vCPUs (AMD EPYC).", "RPBE relaxation of a bulk crystal, in VASP, 2 runs (6 atoms): 70 to 256 s each on 16 vCPUs (AMD EPYC).", "RPBE bands of a bulk crystal, in VASP (6 atoms): 467 s on 32 vCPUs (AMD EPYC).", "PBEsol bands with spin–orbit coupling of a bulk crystal, in VASP (6 atoms): 1,297 s on 32 vCPUs (AMD EPYC).", "PBEsol relaxation of a wire, in VASP, 2 runs (9 atoms): 288 to 320 s each on 16 vCPUs (AMD EPYC, Intel Xeon).", "r²SCAN relaxation of a wire, in VASP, 2 runs (9 atoms): 379 to 587 s each on 16 vCPUs (Intel Xeon).", "r²SCAN single point of a wire, in VASP, 5 runs (9 atoms): 222 to 873 s each on 16 vCPUs (AMD EPYC, Intel Xeon).", "r²SCAN bands of a wire, in VASP (9 atoms): 1,063 s on 16 vCPUs (AMD EPYC).", "r²SCAN single point of a bulk crystal, in VASP (6 atoms): 336 s on 16 vCPUs (Intel Xeon).", "PBEsol bands of a wire, in VASP (9 atoms): 470 s on 16 vCPUs (AMD EPYC).", "PBEsol single point of a wire, in VASP (9 atoms): 120 s on 16 vCPUs (Intel Xeon).", "PBEsol single point of a bulk crystal, in VASP (6 atoms): 181 s on 16 vCPUs (Intel Xeon).", "RPBE bands of a wire, in VASP (9 atoms): 552 s on 16 vCPUs (AMD EPYC).", "RPBE single point of a wire, in VASP (9 atoms): 79 s on 16 vCPUs (AMD EPYC).", "RPBE single point of a bulk crystal, in VASP (6 atoms): 168 s on 16 vCPUs (Intel Xeon)."]}